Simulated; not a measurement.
{"formula": "La2RuCu", "space_group": "P2_1/m", "property": "optical response and colour of a metal", "method": {"name": "r²SCAN", "program": "dft", "known_error": "In our tests on 21 metals, its reflectance near 633 nm missed the measured one by 4 percentage points in the median, but by 19 to 28 in copper, TiN and AuAl₂, and in an earlier test by 38 in VN."}, "notes": ["The spectrum is that of independent particles, without local fields or spin–orbit coupling. The free electrons' damping isn't calculated, but taken as 0.1 eV. The transitions between bands are smeared by 0.1 eV, and their lifetimes, which would smooth peaks and dips, are left out.", "A reflectance is a flat surface's at normal incidence, and the colour is that of its mirror reflection in daylight. They and ε are means over polarisations. The film is free-standing and has that mean ε, and the sunlight is AM1.5G. The sphere is far smaller than the wavelength, and a value for a range is a mean over photon energy.", "r²SCAN puts the filled d bands of Cu too high, so any transitions from them begin too low, in a true metal by some tenths of an eV. r²SCAN misplaces the f levels of La, so the transitions from or to them are unreliable.", "The lowest plasmon is taken as the first energy at which ε₁ rises through zero with an ε₂ under 2, or under 5 if that zero is sharp. The strongest peak of energy loss can lie far higher. Over 8 eV ε₁ often grazes zero, so the plasmon can be many eV wide, and another zero could have counted. Its energy hasn't been tested against measurement."], "caution": "The crystal's structure or ground state is in some doubt; see the notes after the results.", "structure": {"cell": {"a": 6.143, "b": 4.125, "c": 8.073, "beta": 109.17}, "sites": [["La", "2e", 0.2257, 0.25, 0.4441], ["La", "2e", 0.2261, 0.25, 0.9171], ["Ru", "2e", 0.6607, 0.25, 0.2832], ["Cu", "2e", 0.6397, 0.25, 0.7867]], "relaxed_in": "r²SCAN", "starting_structure": "a calculated one from the Open Quantum Materials Database"}, "values": {"unscreened_plasma_energy_of_free_electrons_eV": 3.57, "least_unscreened_plasma_energy_over_polarisations_eV": 2.89, "polarisation_of_plasmon_and_onset": "in the direction in which the crystal conducts best", "lowest_plasmon_eV": 11.43, "interband_onset_eV": null, "reflectance_percent": {"450 nm": 61, "550 nm": 60, "633 nm": 59, "650 nm": 59}, "permittivity_at_633_nm": {"ε1": 0.5, "ε2": 28}, "interband_ε2": {"0.5 eV": 49, "0.75 eV": 35, "1 eV": 33, "1.25 eV": 32, "1.5 eV": 31, "2 eV": 28, "3 eV": 14, "5 eV": 6.3}, "colour_CIELAB": {"L*": 82, "a*": -1, "b*": -1, "C*": 1}, "sunlight_absorbed_by_an_opaque_piece_percent": 40, "daylight_through_a_10_nm_film_percent": 16, "width_of_hyperbolic_range_eV": 0.0, "absorption_of_a_small_sphere_in_water_um2_per_um3": {"400 to 700 nm": 12, "700 to 1350 nm": 4.1}, "mean_interband_ε2_from_800_to_2500_nm": 35}, "ground_state": {"method": "r²SCAN", "program": "dft", "energy_above_hull_meV_per_atom": 20, "magnetic_order": "none"}, "notes_on_the_results": {"notes": ["The free electrons' plasma energy is 3.57 eV (4.0 along c, 3.7 along b and 2.9 perpendicular to the bc plane). The plasmon is given for light polarised in the direction in which the crystal conducts best. That polarisation's ε₁ first rises through zero at 0.86 eV, but with an ε₂ of 30 that is too damped to count as a plasmon. The lowest zero that is sharp, or has little loss, is the plasmon at 11.43 eV.", "For light polarised in the direction in which the crystal conducts best, the ε₂ of the transitions between bands is already over 1 at 0.3 eV, the lowest energy that is looked at, so no onset is given. A clear window, in which it stays under 1 just above the plasmon, is looked for only where the plasmon lies under 5 eV.", "At 633 nm, by axis, ε is −8.2 + 32i along b, 2.9 + 22i nearly perpendicular to the bc plane and 6.8 + 31i at 3° from c. Depending on the polarisation, the reflectance runs from 53 to 66%, a contrast of 12 points by the unrounded values.", "The absorption of a small sphere of it in water has no strong, clear peak between 0.5 and 5 eV, but rises to 83 μm² per μm³ by 5 eV. The sphere's plasmon needs ε₁ near −3.5 and a small ε₂.", "From 1.53 eV to 2.49 eV, ε₁ is negative for one polarisation and positive for another, and that is the widest of several such stretches. But to count as hyperbolic it has to be larger in size than ε₂ in both, and no such range is 0.05 eV wide. Within that stretch it comes nearest at 1.94 eV, where ε is −8.0 + 32i along b and 7.5 + 31i at 5° from c.", "The remaining notes are on the crystal's structure and ground state.", "Learned potentials relaxed some other structures of this formula and put them higher, and DFT didn't calculate them, so one may still be lower."]}, "run_times": {"this_property": ["r²SCAN single point with independent-particle optics (8 atoms, 324 k-points, 113 empty bands): 39 min on 4 vCPUs (AMD EPYC)."]}}